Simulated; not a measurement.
{"formula": "SrCaY2", "space_group": "P4mm", "property": "relaxed structure and formation energy", "method": {"name": "r²SCAN", "program": "dft", "known_error": "On alloys and other crystals with few anions or none in our tests, it missed measured formation enthalpies by 0.05 eV per atom and volumes by 1.5% on average. Its competing phases and elements may have used any of our builds. Put on one zero, their energies agreed within 0.13 meV per atom in nine of ten, but about one magnetic run in fifty ended in another state."}, "notes": ["A learned potential took the relaxation's first steps, and DFT finished it. No distortion of lower symmetry was looked for, except any that an order of spins or orbitals brings, so the crystal may be unstable against one.", "The hull is built from a list of measured and predicted phases of these elements, in the same method. Most of those were relaxed by a learned potential and then loosely by DFT, which in a few left the potential's cell as it was.", "In our tests the cohesive energies of 22 transition metals missed by 0.4 eV per atom on average, and a compound carries its elements' errors in proportion.", "The states at the Fermi level are averaged over about 0.1 eV.", "A label such as Y1 counts that element's sites, in the structure's order.", "Our list of phases has no other structure of this formula, so none was compared.", "r²SCAN can give a metal moments that are too large, or that the real one lacks, and can choose the wrong order."], "structure": {"cell": {"a": 3.858, "c": 10.893}, "sites": [["Sr", "1a", 0, 0, 0], ["Ca", "1b", 0.5, 0.5, 0.2961], ["Y", "1a", 0, 0, 0.5306], ["Y", "1b", 0.5, 0.5, 0.7305]], "relaxed_in": "r²SCAN", "before_relaxation": {"source": "a calculated one from the Alexandria database", "space_group": "P4mm", "cell": {"a": 3.808, "c": 10.763}, "sites": [["Sr", "1a", 0, 0, 0], ["Ca", "1b", 0.5, 0.5, 0.2909], ["Y", "1a", 0, 0, 0.5312], ["Y", "1b", 0.5, 0.5, 0.735]]}}, "values": {"formation_energy_eV_per_atom": 0.1, "energy_above_hull_meV_per_atom": 104, "cohesive_energy_eV_per_atom": 2.93, "band_gap_eV": 0.0, "states_at_fermi_level_per_eV_per_atom": 0.82, "unenhanced_sommerfeld_coefficient_mJ_per_K2_per_mol_of_atoms": 1.93, "density_g_per_cm3": 3.13, "volume_Å3_per_atom": 40.53, "magnetic_order": "ferromagnetic", "kind_of_order_is_decided_in_this_method": true, "net_moment_μB_per_formula_unit": 0.56, "dimensions_of_bonding": 3, "is_polar": true, "nearest_neighbours_Å": {"Y–Y": 3.49, "Ca–Y": 3.74, "Sr–Sr": 3.86}, "neighbours": {"Sr": "4 Sr at 3.86 Å, 4 Y at 4.01 Å and 4 Ca at 4.22 Å [cuboctahedron]", "Ca": "4 Y at 3.74 Å, 4 Ca at 3.86 Å and 4 Sr at 4.22 Å", "Y1": "8 Y (4 at 3.49 and 4 at 3.86 Å) and 4 Ca at 3.74 Å [cuboctahedron]", "Y2": "8 Y (4 at 3.49 and 4 at 3.86 Å) and 4 Sr at 4.01 Å [cuboctahedron]"}, "lowest_mixture_of_other_formulas": [{"formula": "Y", "share_of_atoms": 0.5}, {"formula": "Sr2Ca", "space_group": "P-3m1", "share_of_atoms": 0.375, "formation_energy_eV_per_atom": -0.01, "structure_is_from": "our own calculations"}, {"formula": "Ca", "share_of_atoms": 0.125}], "energy_above_that_mixture_meV_per_atom": 104}, "notes_on_the_results": {"notes": ["The formation energy is relative to fcc Sr (ferromagnetic in r²SCAN, unlike the real metal; the moments lower that metal by about 8 meV per Sr atom), fcc Ca and hcp Y (ferromagnetic in r²SCAN, unlike the real metal; the moments lower that metal by about 40 meV per Y atom)."]}, "run_times": {"relaxation_and_ground_state": ["The learned potential PET-MAD, first guess at the structure, which DFT may not use (4 atoms): 11 s on 4 vCPUs (AMD EPYC).", "r²SCAN single point, 8 runs: from 15 s (4 atoms, 196 k-points, light settings) to 97 s (8 atoms, 98 k-points, spin-polarised, light settings) on 4 vCPUs (Intel Xeon), summing to 5.8 min.", "r²SCAN single point (16 atoms, 81 k-points, spin-polarised, light settings): 42 s on 16 vCPUs (Intel Xeon).", "r²SCAN relaxation (4 atoms, 256 k-points, spin-polarised, 7 steps): 2.6 min on 4 vCPUs (Intel Xeon).", "r²SCAN relaxation, 6 runs (spin-polarised): from 32 s (8 atoms, 128 k-points, 7 steps) to 3.0 min (16 atoms, 98 k-points, 16 steps) on 16 vCPUs, summing to 9.5 min.", "r²SCAN single point, 4 runs (8 atoms, spin-polarised, light settings): from 53 s (100 k-points) to 6.5 min (128 k-points) on 4 vCPUs (Intel Xeon), summing to 13 min.", "r²SCAN single point with band energies (4 atoms, 1,296 k-points, bands at 149 k-points, spin-polarised): 17 s on 16 vCPUs (AMD EPYC).", "Together these used 4.2 vCPU-hours."]}}